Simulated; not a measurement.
{"formula": "CaTe", "space_group": "P6_3/mmc", "property": "refractive index and optical absorption", "method": {"name": "r²SCAN with spin–orbit coupling, by independent particles, with the shift that would give HSE06's gap without the coupling, and without excitons, local fields or phonons", "program": "dft", "known_error": "In our tests it missed 15 measured gaps of compounds of Tl, Pb or Bi by 0.4 eV on average, mostly too low, and eight refractive indices were 4% too high."}, "notes": ["Each transition is smeared by 0.1 eV, which limits how well an onset is placed.", "The onsets share the error of HSE06's gap. In our tests on 150 semiconductors to which it gave 1 to 4 eV, HSE06 missed the measured gap by 0.3 eV on average, and was up to about 1 eV too narrow in ionic ones.", "The remaining notes are on the crystal's structure and ground state.", "The gap in r²SCAN+rVV10 is typically 20 to 30% too narrow, by our tests.", "With spin–orbit coupling a gap in r²SCAN+rVV10 is usually too narrow, so it needn't be nearer the real one than the gap without."], "structure": {"cell": {"a": 4.43, "c": 7.601}, "sites": [["Ca", "2a", 0, 0, 0], ["Te", "2c", "1/3", "2/3", 0.25]], "relaxed_in": "r²SCAN+rVV10", "starting_structure": "a calculated one from the Alexandria database"}, "values": {"refractive_index_at_long_wavelengths": 2.4, "electronic_permittivity": 5.77, "refractive_index_at_589_nm": 2.58, "refractive_index_at_589_nm_by_polarisation": {"across c": 2.57, "along c": 2.59}, "birefringence_at_long_wavelengths": 0.026, "birefringence_at_589_nm": 0.023, "abbe_number": null, "onset_of_direct_absorption_at_1_per_μm_eV": 2.82, "onset_above_band_gap_eV": 0.67, "onset_of_direct_absorption_at_10_per_μm_eV": 3.48, "direct_absorption_at_589_nm_per_μm": 0, "efficiency_of_an_ideal_solar_cell_0.5_μm_thick_by_direct_absorption_percent": 5.6}, "ground_state": {"method": "r²SCAN+rVV10", "program": "dft", "energy_above_hull_meV_per_atom": 42, "magnetic_order": "none"}, "notes_on_the_results": {"notes": ["Every transition is moved up by 0.50 eV, which without the coupling would make the least direct gap 2.84 eV, as in HSE06. The coupling narrows r²SCAN's least direct gap by 0.28 eV, to 2.06 eV, which the shift makes 2.56 eV. It narrows r²SCAN's band gap by 0.28 eV, and the same change turns the 2.43 eV in HSE06 into 2.15 eV.", "Some polarisation reaches 1 per μm at 2.78 eV, and at 2.89 eV all of them do, a spread of 0.11 eV. By axis, it is first reached at 2.89 eV across c and 2.78 eV along c.", "Up to 10 eV, the mean ε₂, smoothed by 0.1 eV, has peaks of 10 at 5.1 eV and 9.5 at 6.3 eV.", "The mean index rises by 0.1680 from 656 to 486 nm, for an Abbe number of 9.4, which doesn't count, since the crystal absorbs at or near those wavelengths.", "Sunlight (AM1.5G) offers 11.6 mA/cm² above the band gap of 2.15 eV, of which a film 500 nm thick on a mirror, with no reflection at its front, absorbs 3.4 by direct transitions. With only the radiative loss of a perfect absorber with that gap, a film's efficiency would be 5.6%. With so indirect a gap a real film also absorbs with a phonon's help, as silicon does, and could be far more efficient.", "Without the coupling, by the same functional and shift, absorption would reach 1 per μm at 3.08 eV, which is 0.65 eV above its band gap of 2.43 eV; the spread between polarisations would be 0.13 eV; the index at 589 nm would be 2.57; a film's efficiency would be 3.6%.", "The remaining notes are on the crystal's structure and ground state.", "The crystal lies 42 meV per atom above another structure of this formula, a measured one (COD 9008608) in space group Fm-3m."]}, "run_times": {"this_property": ["r²SCAN single point, 2 runs (4 atoms): 6 s (75 k-points) and 8 s (405 k-points) on 4 vCPUs (AMD EPYC).", "r²SCAN single point with band energies, 2 runs (4 atoms, 75 k-points): 6 s (bands at 8 k-points) and 9 s (bands at 65 k-points) on 4 vCPUs (AMD EPYC).", "HSE06 single point with band energies (4 atoms, 75 k-points, bands at 1 k-point): 9 s on 16 vCPUs (AMD EPYC).", "r²SCAN+SOC single point with band energies (4 atoms, 75 k-points, with a search for the band edges over many further k-points): 5 s on 16 vCPUs (AMD EPYC).", "r²SCAN+SOC single point with independent-particle optics (4 atoms, 196 k-points, 42,336-point k-mesh for the optics, 120 bands): 6.7 min on 16 vCPUs (AMD EPYC).", "r²SCAN single point with independent-particle optics (4 atoms, 196 k-points, 42,336-point k-mesh for the optics, 60 bands): 41 s on 16 vCPUs (AMD EPYC).", "r²SCAN single point with independent-particle optics (4 atoms, 196 k-points, 60 bands, k·p interpolation between the k-points): 27 s on 4 vCPUs (AMD EPYC).", "Together these used 2.1 vCPU-hours."]}}